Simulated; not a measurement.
{"formula": "NaBa3Pu2O9", "space_group": "Cm", "property": "relaxed structure and formation energy", "method": {"name": "r²SCAN", "program": "dft", "known_error": "On compounds of Pa to Cm in our tests, with or without rVV10, it missed over 50 measured formation enthalpies by 0.07 to 0.08 eV per atom and 147 volumes by 2.2% on average."}, "notes": ["A learned potential took the relaxation's first steps, and DFT finished it. No distortion of lower symmetry was looked for, except any that an order of spins or orbitals brings, so the crystal may be unstable against one.", "The values with spin–orbit coupling rest on a further run, with no atom moved and the spins started along c. All the others leave it out. With Pa to Cm we haven't tested the coupling's effect on the formation energy against measurement, and it can differ much between functionals and between programs.", "The hull is built from a list of measured and predicted phases of these elements, in the same method. Most of those were relaxed by a learned potential and then loosely by DFT, which in a few left the potential's cell as it was.", "In our tests the cohesive energies of Th to Cm missed by up to 1 eV per atom.", "The density takes Pu's mass number as 244.", "A label such as Ba1 counts that element's sites, in the structure's order.", "The formation energy is relative to bcc Na, bcc Ba, distorted δ-Pu (not its usual form, antiferromagnetic in r²SCAN, unlike the real metal) and O₂ molecules.", "Our list of phases has no other structure of this formula, so none was compared.", "A partly filled 5f shell has several states in r²SCAN, and a calculation can end in one that is up to 0.1 eV per atom above the lowest, with another gap and another ranking of the magnetic orders. An order of the 5f electrons can distort a crystal far more here than it really does: in our tests it strained a cubic one by 3.5%.", "The moments on plutonium are the spins alone, without the orbital moment, which opposes the spin and is usually as large or larger. The real moments on plutonium, and their order, may be quite different, or they may vanish.", "Plutonium has no stable isotope, so this crystal is radioactive.", "Its gap is called direct or indirect in the zone of the magnetic cell, which is twice as large as the crystal's primitive cell and folds its bands. r²SCAN puts the filled 5f levels of plutonium too high and the empty ones too low, so the real gap may be much wider than r²SCAN's, as it was by 1.5 to 2 eV in our tests of three dioxides.", "r²SCAN can choose the wrong magnetic order, or give one to a crystal that really has none."], "caution": "Some of these results are doubtful; see the notes after them.", "values": {"formation_energy_eV_per_atom": -2.942, "energy_above_hull_meV_per_atom": 42, "cohesive_energy_eV_per_atom": 5.56, "band_gap_eV": 0.73, "gap_is_direct": true, "least_direct_gap_eV": 0.73, "density_g_per_cm3": 7.34, "volume_Å3_per_atom": 16.1, "magnetic_order": "antiferromagnetic", "kind_of_order_is_decided_in_this_method": true, "net_moment_μB_per_formula_unit": 0.0, "formation_energy_with_spin_orbit_eV_per_atom": -3.002, "band_gap_with_spin_orbit_eV": 0.64, "dimensions_of_bonding": 3, "is_polar": true, "nearest_neighbours_Å": {"Pu–O": 1.96, "Na–O": 2.32, "Ba–O": 2.71}, "neighbours": {"Na": "6 O at 2.32 to 2.36 Å [NaO₆ octahedron, angles 82 to 101°]", "Ba1 and Ba2": "11 O at 2.73 to 3.32 Å [more O from 3.42 Å]", "Ba3": "12 O at 2.71 to 3.38 Å [BaO₁₂ cuboctahedron]", "Pu1": "6 O at 2.02 to 2.28 Å [PuO₆ octahedron, uneven bonds]", "Pu2": "6 O at 1.96 to 2.14 Å [PuO₆ octahedron]", "O1": "1 Pu at 2.05 Å, 1 Na at 2.33 Å and 4 Ba (1 at 2.73, 2 at 3.07 and 1 at 3.32 Å)", "O2": "2 Pu at 2.08 and 2.28 Å (159° apart) and 3 Ba (1 at 2.81 and 2 at 3.05 Å)", "O3": "1 Pu at 1.96 Å, 1 Na at 2.35 Å and 3 Ba (1 at 2.71 and 2 at 3.06 Å)", "O4 and O6": "1 Pu at 2.02 to 2.03 Å, 1 Na at 2.32 to 2.36 Å and 4 Ba at 2.83 to 3.30 Å", "O5": "2 Pu at 2.14 and 2.21 Å (164° apart) and 4 Ba at 2.87 to 3.38 Å"}, "shortest_distances_of_other_pairs_Å": {"Na–Ba": 3.62, "Ba–Pu": 3.63}, "lowest_mixture_of_other_formulas": [{"formula": "NaBa4Pu3O12", "space_group": "Im-3m", "share_of_atoms": 0.667, "formation_energy_eV_per_atom": -3.078, "structure_is_from": "Alexandria"}, {"formula": "NaBa2PuO6", "space_group": "P2_1/c", "share_of_atoms": 0.333, "formation_energy_eV_per_atom": -2.797, "structure_is_from": "Alexandria"}], "energy_above_that_mixture_meV_per_atom": 42}, "structure": {"cell": {"a": 10.571, "b": 6.061, "c": 7.54, "beta": 90.84}, "sites": [["Na", "2a", 0, 0, 0], ["Ba", "2a", 0.005, 0, 0.4938], ["Ba", "2a", 0.3428, 0, 0.8538], ["Ba", "2a", 0.6718, 0, 0.1501], ["Pu", "2a", 0.3371, 0, 0.335], ["Pu", "2a", 0.6709, 0, 0.6652], ["O", "2a", 0.1631, 0, 0.2105], ["O", "2a", 0.5329, 0, 0.4649], ["O", "2a", 0.8053, 0, 0.8467], ["O", "4b", 0.073, 0.2673, 0.799], ["O", "4b", 0.2755, 0.2524, 0.5269], ["O", "4b", 0.3979, 0.2371, 0.1685]], "relaxed_in": "r²SCAN", "before_relaxation": {"source": "a calculated one from the Alexandria database", "space_group": "P-3m1", "cell": {"a": 6.132, "c": 7.578}, "sites": [["Na", "1a", 0, 0, 0], ["Ba", "1b", 0, 0, 0.5], ["Ba", "2d", "1/3", "2/3", 0.1426], ["Pu", "2d", "1/3", "2/3", 0.6642], ["O", "3f", 0.5, 0, 0.5], ["O", "6i", 0.1774, 0.8226, 0.8197]]}}, "notes_on_the_results": {"notes": ["The crystal's relaxation began in space group P-3m1 with 15 atoms in the primitive cell, and didn't keep that symmetry.", "Through its 6 O, Na shares faces with 7 Ba, an edge with 1 Ba, and corners with 6 Pu. Through its 11 O, Ba1 shares faces with 1 Na, 4 Ba and 5 Pu, edges with 1 Na, 2 Ba and 1 Pu, and corners with 11 Ba. Through its 11 O, Ba2 shares faces with 3 Na, 4 Ba and 3 Pu, edges with 2 Ba and 2 Pu, and corners with 11 Ba. Through its 12 O, Ba3 shares faces with 3 Na, 6 Ba and 5 Pu, and corners with 10 Ba. Through its 6 O, Pu1 shares faces with 7 Ba, an edge with 1 Ba, and corners with 3 Na and 3 Pu (Pu–O–Pu 159 to 164°). Through its 6 O, Pu2 shares faces with 6 Ba, edges with 2 Ba, and corners with 3 Na and 3 Pu (Pu–O–Pu 159 to 164°).", "The starting structure's symmetry leaves electrons in a partly filled degenerate level, so strains that split it were tried too, and led to this state.", "Spin–orbit coupling, which the search of orders leaves out, splits an f shell's levels by itself, so the real crystal may gain nothing by distorting.", "Spin–orbit coupling changes the gap by at most a third, and on average narrows the direct gaps by under a third of the least one, so the bands are taken not to be inverted by it."]}, "run_times": {"relaxation_and_ground_state": ["The learned potential PET-OMat, first guess at the structure, which DFT may not use (15 atoms): 7 s on 4 vCPUs (Intel Xeon).", "r²SCAN single point, 14 runs (15 atoms): from 17 s (100 k-points, light settings) to 2.5 min (4×4×4 k-mesh, spin-polarised, light settings) on 4 vCPUs (Intel Xeon), summing to 21 min.", "r²SCAN single point, 35 runs (spin-polarised): from 12 s (30 atoms, 50 k-points, light settings) to 5.6 min (30 atoms, 72 k-points, light settings) on 16 vCPUs, summing to 54 min.", "r²SCAN single point (60 atoms, 48 k-points, spin-polarised, light settings): 9.6 min on 32 vCPUs (Intel Xeon).", "r²SCAN relaxation, 7 runs (spin-polarised): from 77 s (15 atoms, 144 k-points, 7 steps) to 5.8 min (15 atoms, 160 k-points, 15 steps) on 16 vCPUs, summing to 23 min.", "r²SCAN relaxation, with its SCF unconverged (15 atoms, 90 k-points, spin-polarised): 3.8 min on 16 vCPUs (Intel Xeon).", "r²SCAN relaxation, unconverged (15 atoms, 90 k-points, spin-polarised, 30 steps): 47 min on 16 vCPUs (Intel Xeon).", "r²SCAN single point with band energies, 3 runs (30 atoms, spin-polarised): from 1.7 min (72 k-points, bands at 10 k-points) to 5.7 min (72 k-points, bands at 88 k-points) on 16 vCPUs (Intel Xeon), summing to 9.5 min.", "r²SCAN+SOC single point with band energies, 2 runs (30 atoms, 36 k-points): 8.9 min (bands at 10 k-points) and 43 min (with a search for the band edges over many further k-points) on 16 vCPUs (Intel Xeon).", "Together these used 57 vCPU-hours."]}}